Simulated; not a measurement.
{"material": "amorphous SiO₂/largely crystalline HfO₂ with an oxide layer of 75% Nb and 25% Mg", "family": "dipole layers between amorphous silica and largely crystalline hafnia", "design": {"dopant": "Mg", "codopant": "Nb", "share": 75}, "added_cations_1e14_per_cm2": {"Mg": 1.81, "Nb": 5.44}, "method": "Learned potentials made this structure. NEP89 quenched the two films, and PET-MAD relaxed them, and then, with every mass set to 25 u, melted the middle of the stack at 5000 K, held it at 3200 K for 4.5 ps, cooled it to 1400 K in 9 ps and then to 100 K, and relaxed it. r²SCAN at 500 eV (PAW, Γ point, dipole correction) then relaxed it for up to 12 steps, towards 0.12 eV/Å. Atoms tagged 0 stayed where the potentials put them, and those tagged 2 moved as one body. The undoped stacks' and crystalline oxides' values were calculated beforehand in the DFT code, with the same PAW files. A threshold shift is the vacuum step of a blank, which is the same stack with a layer of HfO₂, less this stack's.", "check_against_measurements": "This method missed its check: for six elements, differences between mean shifts were 0.32 V off, where 0.25 was allowed and predicting no change gives 0.44. That supports a large change's direction, and not its size. The other quantities are unchecked. No measured shift was compared for Nb.", "limits": "There is no silicon channel, gate metal or fixed charge, and the layer was put at the interface by hand. The potentials have no explicit long-range electrostatics. PET-MAD's energies favour large dipoles more than r²SCAN's do, so it probably exaggerates differences between layers. The slab's free faces can set its gap. The melt's height is fixed by an assumed volume for each oxide, which the added thickness mostly repeats.", "note": "This is one small glass. Its step scatters from glass to glass by 0.6 to 1.2 V, depending on the layer, so only the mean of many is a prediction. A state's shares are as the DFT code divides it among the atoms, and another division would give other shares.", "zero_of_the_shifts": "The blank only adds HfO₂ to HfO₂, which should shift nothing, yet its vacuum step lies 0.26 ± 0.05 V from that of the stack with no layer, for an unknown cause. So the zero of these shifts is unsure by about that much, and those from the blank were mostly more negative than the measured ones. This layer's mean shift is negative from the blank and positive from the stack with no layer, so the calculation doesn't show which way it moves a threshold.", "threshold_shift_of_all_cells_V": {"mean": -0.23, "standard_error": 0.07, "cells": 128, "mean_from_the_stack_with_no_layer": 0.035}, "r2SCAN": {"vacuum_step_hafnia_less_silica_eV": -1.535, "slab_gap_eV": 2.98, "highest_filled_state_shares": {"O": 0.94, "Si": 0.01, "Hf": 0.05, "Nb": 0.0, "Mg": 0.0}, "lowest_empty_state_shares": {"O": 0.32, "Si": 0.0, "Hf": 0.04, "Nb": 0.63, "Mg": 0.0}, "threshold_shift_V": 0.113, "largest_force_left_eV_per_angstrom": 0.086, "dopants": {"Mg": {"effective_coordination_number": 4.48, "oxygen_bond_angstrom": 2.044, "share_of_its_oxygens_on_Si": 0.8, "share_of_its_oxygens_on_Hf": 0.1}, "Nb": {"effective_coordination_number": 5.02, "oxygen_bond_angstrom": 1.948, "share_of_its_oxygens_on_Si": 0.29, "share_of_its_oxygens_on_Hf": 0.64}}, "Si_O_Si_bridges": 42, "oxygens_on_one_Si": 13, "O_O_bonds": 0}, "structure_from_the_learned_potentials": {"cell_angstrom": [10.5, 10.5, 29.0], "elements": "O O Si O O O O O O Si Si O Si Si Si O O O Si O O O Si O O O Si Si O O Si O O O Si O Si O O Si O O O O O Si O Si O Si Si O O Si Si Si O O O O O Si O O O O Si Si O O O O Hf Hf O Hf O O Hf O Hf O O Hf Hf O Hf O Hf O O O O O O Hf O O O O O Hf O Hf O O Hf Hf O O Hf O O O O O O O O O Hf O O O O Hf O O Hf Hf Hf O O Hf O Hf Hf O O O O O Hf O Nb O O O Nb O O O O Mg Nb O O O O O Mg O O Nb O Nb Nb O O", "tags": "1000010001111101010001000001111010010001110111011001110010010001001010101112121211112221212222111111221111212121222121221211221211112222222211221111111111111111111111111", "positions_angstrom": [[3.037, 3.706, 14.63], [2.27, 1.735, 8.229], [4.449, 5.534, 6.031], [8.019, 7.15, 5.039], [8.524, 3.012, 6.263], [2.802, 5.157, 10.275], [5.318, 6.712, 5.291], [0.569, 9.319, 8.479], [6.514, 10.289, 7.529], [1.98, 0.689, 9.446], [0.288, 7.513, 11.799], [5.922, 8.81, 9.709], [1.699, 3.144, 15.774], [2.649, 9.585, 12.039], [6.81, 8.898, 8.347], [8.247, 1.062, 13.012], [5.598, 1.404, 5.666], [8.344, 9.035, 8.951], [6.651, 0.181, 5.931], [6.735, 7.722, 7.237], [9.37, 0.597, 7.682], [4.115, 9.053, 11.676], [8.494, 4.187, 7.376], [1.124, 5.967, 8.154], [9.398, 8.479, 6.73], [2.342, 7.92, 7.008], [1.857, 1.486, 6.641], [10.154, 2.863, 9.767], [5.385, 0.693, 10.75], [0.22, 6.212, 12.855], [8.175, 2.43, 12.205], [7.057, 4.287, 8.076], [4.192, 5.049, 12.566], [2.818, 5.676, 5.937], [5.484, 4.293, 8.421], [10.366, 9.354, 14.362], [4.62, 2.615, 6.164], [8.17, 0.663, 5.494], [8.886, 5.684, 6.96], [5.558, 9.584, 11.116], [1.654, 8.346, 12.098], [5.224, 4.441, 10.014], [1.88, 10.378, 6.409], [6.55, 9.5, 12.376], [0.51, 1.46, 9.785], [1.288, 5.491, 9.723], [4.791, 5.529, 7.627], [4.067, 4.934, 14.208], [4.948, 1.29, 13.34], [1.972, 9.331, 7.643], [1.638, 6.504, 6.688], [8.929, 2.539, 10.765], [2.138, 8.892, 16.061], [3.995, 4.414, 11.087], [9.27, 1.555, 6.359], [6.573, 7.714, 5.617], [0.605, 6.766, 10.401], [0.367, 1.914, 6.082], [4.869, 4.063, 5.432], [6.604, 2.809, 11.906], [4.868, 2.918, 7.765], [9.285, 6.987, 6.077], [3.149, 9.836, 8.635], [3.915, 2.782, 11.516], [9.59, 3.572, 8.404], [6.321, 9.27, 5.144], [5.295, 1.872, 11.848], [9.541, 9.507, 7.986], [2.333, 0.303, 10.966], [3.066, 2.214, 5.844], [1.635, 1.685, 14.987], [0.346, 6.641, 5.686], [4.845, 9.621, 19.74], [8.304, 4.613, 19.846], [6.564, 0.598, 20.197], [3.123, 0.778, 22.424], [5.566, 5.454, 18.03], [8.373, 9.87, 21.945], [4.883, 4.569, 19.759], [6.622, 7.465, 23.958], [1.295, 7.353, 17.412], [8.204, 0.984, 18.318], [8.183, 8.718, 18.015], [4.417, 7.711, 16.187], [10.123, 6.026, 22.435], [3.119, 4.652, 23.909], [8.376, 3.361, 23.532], [5.19, 8.475, 18.009], [4.874, 8.613, 23.529], [6.658, 8.546, 20.077], [1.374, 7.142, 22.143], [4.872, 1.896, 22.138], [4.873, 7.144, 22.14], [3.121, 9.902, 23.892], [0.564, 8.362, 18.893], [8.173, 9.946, 19.738], [6.942, 3.23, 17.091], [3.167, 8.636, 19.891], [5.53, 4.495, 14.859], [3.166, 0.667, 20.321], [10.121, 7.464, 23.958], [3.123, 6.025, 22.435], [1.695, 0.558, 18.239], [10.264, 1.571, 18.188], [4.8, 9.346, 15.01], [10.076, 0.324, 20.112], [6.622, 6.028, 22.432], [9.787, 4.733, 16.98], [10.127, 2.211, 23.952], [7.712, 9.374, 14.782], [8.373, 8.616, 23.53], [6.62, 5.865, 20.273], [8.378, 4.62, 21.952], [1.377, 1.896, 22.133], [1.368, 9.867, 21.945], [10.127, 5.475, 20.372], [6.625, 9.908, 23.901], [3.164, 5.744, 20.242], [4.878, 9.868, 21.946], [10.128, 4.654, 23.909], [1.568, 9.758, 19.848], [3.123, 2.208, 23.958], [9.291, 3.443, 18.566], [1.199, 3.322, 12.735], [4.868, 4.618, 21.953], [4.872, 3.361, 23.533], [2.619, 2.978, 17.102], [6.623, 4.654, 23.903], [6.705, 7.219, 18.501], [9.054, 8.907, 16.171], [1.476, 4.634, 19.864], [1.115, 2.703, 19.292], [8.372, 7.145, 22.141], [10.125, 0.776, 22.425], [6.623, 2.214, 23.954], [1.373, 8.611, 23.53], [6.623, 0.779, 22.426], [3.125, 7.462, 23.961], [10.122, 9.906, 23.9], [8.374, 1.896, 22.138], [0.748, 4.523, 15.235], [3.144, 6.842, 17.371], [1.376, 3.36, 23.531], [1.373, 4.616, 21.95], [6.643, 4.948, 16.288], [8.858, 3.685, 13.056], [4.748, 3.043, 18.37], [6.388, 6.934, 16.273], [0.031, 4.451, 13.413], [6.732, 3.236, 19.781], [10.077, 7.173, 16.305], [3.212, 3.328, 20.144], [0.546, 4.14, 10.24], [2.786, 2.043, 13.312], [6.367, 1.892, 18.327], [8.358, 4.934, 15.548], [2.418, 10.409, 13.446], [8.239, 5.742, 18.105], [4.767, 0.685, 18.349], [0.896, 5.426, 18.019], [8.487, 9.608, 12.817], [9.496, 8.378, 11.823], [3.806, 6.399, 14.78], [1.248, 10.212, 15.117], [6.298, 0.919, 16.03], [3.05, 2.021, 18.755], [6.109, 0.01, 14.514], [10.265, 10.484, 16.613], [0.167, 2.832, 16.642]]}, "structure_after_r2SCAN": {"cell_angstrom": [10.5, 10.5, 29.0], "elements": "O O Si O O O O O O Si Si O Si Si Si O O O Si O O O Si O O O Si Si O O Si O O O Si O Si O O Si O O O O O Si O Si O Si Si O O Si Si Si O O O O O Si O O O O Si Si O O O O Hf Hf O Hf O O Hf O Hf O O Hf Hf O Hf O Hf O O O O O O Hf O O O O O Hf O Hf O O Hf Hf O O Hf O O O O O O O O O Hf O O O O Hf O O Hf Hf Hf O O Hf O Hf Hf O O O O O Hf O Nb O O O Nb O O O O Mg Nb O O O O O Mg O O Nb O Nb Nb O O", "tags": "1000010001111101010001000001111010010001110111011001110010010001001010101112121211112221212222111111221111212121222121221211221211112222222211221111111111111111111111111", "positions_angstrom": [[3.35, 4.01, 14.413], [2.27, 1.735, 8.229], [4.449, 5.534, 6.031], [8.019, 7.15, 5.039], [8.524, 3.012, 6.263], [2.846, 5.266, 10.268], [5.318, 6.712, 5.291], [0.569, 9.319, 8.479], [6.514, 10.289, 7.529], [2.011, 0.683, 9.427], [0.398, 7.694, 11.743], [5.924, 8.862, 9.701], [2.052, 3.527, 15.555], [2.795, 9.705, 12.009], [6.81, 8.898, 8.347], [8.144, 1.34, 13.07], [5.598, 1.404, 5.666], [8.343, 9.031, 8.945], [6.651, 0.181, 5.931], [6.735, 7.722, 7.237], [9.37, 0.597, 7.682], [4.26, 9.152, 11.704], [8.494, 4.187, 7.376], [1.124, 5.967, 8.154], [9.398, 8.479, 6.73], [2.342, 7.92, 7.008], [1.857, 1.486, 6.641], [10.216, 2.863, 9.743], [5.408, 0.817, 10.691], [0.166, 6.48, 12.864], [8.188, 2.67, 12.148], [7.057, 4.287, 8.076], [4.454, 5.304, 12.417], [2.818, 5.676, 5.937], [5.484, 4.293, 8.421], [10.741, 9.65, 14.259], [4.62, 2.615, 6.164], [8.17, 0.663, 5.494], [8.886, 5.684, 6.96], [5.653, 9.714, 11.081], [1.814, 8.449, 12.043], [5.282, 4.519, 9.982], [1.88, 10.378, 6.409], [6.736, 9.694, 12.251], [0.531, 1.433, 9.773], [1.32, 5.524, 9.721], [4.791, 5.529, 7.627], [4.401, 5.228, 14.049], [5.17, 1.528, 13.28], [1.972, 9.331, 7.643], [1.638, 6.504, 6.688], [9.028, 2.528, 10.776], [2.553, 9.208, 15.916], [4.076, 4.576, 11.041], [9.27, 1.555, 6.359], [6.573, 7.714, 5.617], [0.647, 6.794, 10.418], [0.367, 1.914, 6.082], [4.869, 4.063, 5.432], [6.656, 3.004, 11.69], [4.868, 2.918, 7.765], [9.285, 6.987, 6.077], [3.149, 9.836, 8.635], [3.967, 2.949, 11.501], [9.59, 3.572, 8.404], [6.321, 9.27, 5.144], [5.379, 2.034, 11.748], [9.541, 9.507, 7.986], [2.462, 0.404, 10.933], [3.066, 2.214, 5.844], [2.02, 1.984, 14.891], [0.346, 6.641, 5.686], [5.263, 9.979, 19.465], [8.722, 4.97, 19.575], [6.96, 0.979, 19.878], [3.558, 1.159, 22.128], [6.01, 5.827, 17.698], [8.807, 10.251, 21.649], [5.342, 4.916, 19.435], [7.056, 7.846, 23.662], [1.738, 7.684, 17.197], [8.616, 1.369, 18.06], [8.625, 9.062, 17.791], [4.847, 8.022, 15.976], [10.557, 6.407, 22.139], [3.553, 5.033, 23.612], [8.811, 3.742, 23.235], [5.642, 8.815, 17.762], [5.309, 8.994, 23.233], [7.094, 8.926, 19.83], [1.809, 7.523, 21.846], [5.306, 2.278, 21.842], [5.308, 7.525, 21.844], [3.555, 10.283, 23.596], [0.983, 8.723, 18.648], [8.592, 10.321, 19.46], [7.429, 3.658, 16.824], [3.585, 9.008, 19.6], [5.896, 4.804, 14.666], [3.583, 1.033, 20.03], [10.556, 7.845, 23.662], [3.558, 6.406, 22.139], [2.126, 0.916, 17.905], [10.669, 1.938, 17.954], [5.208, 9.745, 14.93], [10.508, 0.703, 19.83], [7.057, 6.409, 22.136], [10.242, 5.121, 16.792], [10.561, 2.592, 23.655], [8.029, 9.71, 14.643], [8.808, 8.997, 23.234], [7.043, 6.249, 19.979], [8.812, 5.001, 21.656], [1.812, 2.277, 21.837], [1.803, 10.248, 21.648], [10.56, 5.856, 20.089], [7.06, 10.289, 23.605], [3.6, 6.093, 19.954], [5.313, 10.25, 21.65], [10.562, 5.035, 23.613], [1.992, 10.139, 19.552], [3.558, 2.589, 23.662], [9.754, 3.8, 18.373], [1.106, 3.617, 12.854], [5.303, 4.999, 21.656], [5.307, 3.742, 23.237], [2.994, 3.405, 16.879], [7.058, 5.036, 23.607], [7.16, 7.589, 18.254], [9.452, 9.187, 15.928], [1.924, 4.969, 19.603], [1.569, 3.031, 19.05], [8.806, 7.526, 21.844], [10.559, 1.158, 22.129], [7.057, 2.595, 23.658], [1.808, 8.992, 23.233], [7.057, 1.16, 22.13], [3.56, 7.843, 23.665], [10.557, 10.287, 23.604], [8.809, 2.277, 21.842], [1.156, 4.96, 15.133], [3.598, 7.19, 17.194], [1.81, 3.741, 23.235], [1.808, 4.997, 21.654], [7.113, 5.318, 15.991], [8.822, 3.953, 12.92], [5.191, 3.401, 18.008], [6.878, 7.294, 15.979], [-0.063, 4.768, 13.527], [7.139, 3.631, 19.468], [10.488, 7.469, 16.128], [3.693, 3.674, 19.846], [0.656, 4.117, 10.178], [2.894, 2.313, 13.151], [6.765, 2.218, 17.972], [8.91, 5.254, 15.214], [2.647, 10.623, 13.358], [8.658, 6.088, 17.818], [5.138, 1.036, 18.057], [1.363, 5.763, 17.794], [8.628, 9.874, 12.646], [9.708, 8.699, 11.679], [4.182, 6.704, 14.6], [1.6, 10.542, 15.066], [6.696, 1.368, 15.962], [3.486, 2.384, 18.446], [6.49, 0.434, 14.415], [10.589, 10.8, 16.462], [0.516, 3.169, 16.381]]}, "run_times": ["melt and quench of 2 cells with the learned potential PET-MAD, 64 runs (169 atoms): 3,470 to 7,090 s each on 4 vCPUs (AMD EPYC, Intel Xeon).", "r²SCAN relaxation, 128 runs (169 atoms): 114 to 1,054 s each on 16 vCPUs (AMD EPYC, Intel Xeon).", "HSE06 single point, 4 runs (169 atoms): 475 to 845 s each on 16 vCPUs (AMD EPYC, Intel Xeon)."]}